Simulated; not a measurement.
{"formula": "LaCu12Be", "space_group": "Fm-3c", "property": "plasma frequency and Fermi velocity", "method": {"name": "r²SCAN", "program": "The DFT code and BoltzTraP2 26.3.1", "known_error": "In our tests on 28 metals, its plasma frequencies missed the measured ones by 13% in the median and were mostly too high, most of all in the magnets Fe and FeSn, at 1.7 and 2.6 times the measured."}, "notes": ["BoltzTraP2 interpolated the bands from 2600 irreducible k-points. The sums over the Fermi surface are at 300 K, without spin–orbit coupling. The plasma frequency is Drude's, unscreened. All electrons are taken to have one mean free path λ, which isn't calculated. Correlations that make electrons heavier are left out."], "structure": {"cell": {"a": 11.388}, "sites": [["La", "8a", 0.25, 0.25, 0.25], ["Cu", "96i", 0, 0.1145, 0.177], ["Be", "8b", 0, 0, 0]], "relaxed_in": "r²SCAN", "starting_structure": "a calculated one from the Materials Project"}, "values": {"plasma_frequency_eV": 4.7, "rms_fermi_velocity_1e5_m_per_s": 5.92, "resistivity_times_mean_free_path_1e-16_ohm_m2": 14.4}, "ground_state": {"method": "r²SCAN", "program": "dft", "energy_above_hull_meV_per_atom": 0, "magnetic_order": "none"}, "notes_on_the_results": {"notes": ["On their own k-mesh, these sums have 0.32 states per eV and atom at the Fermi level."]}, "run_times": {"this_property": ["r²SCAN single point with band energies, 23 runs (28 atoms, 5×5×5 k-mesh): from 9 s (bands at 29 k-points) to 3.8 min (bands at 320 k-points) on 16 vCPUs, summing to 35 min.", "BoltzTraP2, band interpolation and Boltzmann transport, 7 runs (28 atoms, 7 bands): from 3 s (16 irreducible k-points) to 1.8 min (2,600 irreducible k-points) on 4 vCPUs (AMD EPYC), summing to 2.5 min.", "Together these used 9.5 vCPU-hours."]}}